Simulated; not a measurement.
{"formula": "RbLiCeBr6", "space_group": "P-31c", "property": "orbital make-up of the electronic states", "method": {"name": "r²SCAN+rVV10, with Löwdin's projections of the states", "program": "our DFT code", "known_error": "In our tests on 61 crystals, our DFT code and VASP agreed within 0.05 eV on a centre and 1 point on a share nine times in ten, but another choice of orbitals often changes a share by 10 to 60% of itself, and typically moves a centre by 0.1 eV, or by 0.3 for an early metal's d and 0.7 for a metal's p."}, "notes": ["Our DFT code projects the states on free atoms' orbitals, made orthogonal by Löwdin's method, and our own script averages over energy, so counts and shares are approximate.", "A shell's centre is the mean energy of the middle 80% of its filled states, over all its element's atoms, and its marks are the means around their 10% and 90% points. Its count includes its share of the bonds, so a formally empty shell has one too.", "Energies are from the valence-band top, and states are counted down to −12 eV, or −17 for Rb 4p, Ce 5d and Br 4p. A shell may have gaps between its marks, so its centre is a mean and needn't be a level. Weight in a distant band can pull a mark far out, and the centre too.", "The shares of the highest filled and the lowest empty state are means over any states that are degenerate with them. Those within 0.3 eV can differ, since a flatter band nearby can outweigh that state.", "The rest of the states lies in shells that aren't named, such as most elements' outer s, or in no orbital, as between the atoms. Most metals' empty p shells aren't projected on, so their neighbours' counts and shares take in part of that weight.", "The d shell of Ce is wide enough to take in part of the neighbours' states, so its weight in the filled states can be too high.", "These states are calculated without spin–orbit coupling, which would split Br 4p, Ce 4f and Rb 4p.", "The remaining notes are on the crystal's structure and ground state.", "r²SCAN leaves the 4f electron of trivalent Ce at the Fermi level, which can make an insulator a metal. A partly filled 4f shell has several states in r²SCAN, and a calculation can end in one that is up to 0.1 eV per atom above the lowest.", "The gap of a halide in r²SCAN+rVV10 is typically 25 to 35% too narrow, by our tests."], "caution": "The crystal's structure or ground state is in some doubt; see the notes after the results.", "values": {"filled_shells": {"Rb 4p": {"electrons_per_atom": 6.0, "centre_eV": -8.72, "lower_mark_eV": -8.8, "upper_mark_eV": -8.7}, "Ce 5d": {"electrons_per_atom": 2.0, "centre_eV": null, "lower_mark_eV": null, "upper_mark_eV": -0.8}, "Ce 4f": {"electrons_per_atom": 1.0, "centre_eV": -0.5, "lower_mark_eV": -1.0, "upper_mark_eV": -0.2}, "Br 4p": {"electrons_per_atom": 5.4, "centre_eV": -0.9, "lower_mark_eV": -1.9, "upper_mark_eV": -0.1}}, "shares_within_0.3_eV_of_the_valence_band_top_percent": {"Br 4p": 96, "Ce 4f": 3, "the rest": 1}, "shares_within_0.3_eV_of_the_conduction_band_bottom_percent": {"Ce 4f": 97, "Br 4p": 3}, "shares_of_the_highest_filled_state_percent": {"Br 4p": 98, "Ce 4f": 1, "the rest": 1}, "shares_of_the_lowest_empty_state_percent": {"Ce 4f": 100}}, "structure": {"cell": {"a": 7.118, "c": 14.715}, "sites": [["Rb", "2b", 0, 0, 0], ["Li", "2c", "1/3", "2/3", 0.25], ["Ce", "2d", "2/3", "1/3", 0.25], ["Br", "12i", 0.0051, 0.3741, 0.141]], "relaxed_in": "r²SCAN+rVV10", "starting_structure": "a calculated one from the Alexandria database"}, "ground_state": {"method": "r²SCAN+rVV10", "program": "our DFT code", "energy_above_hull_meV_per_atom": 32, "magnetic_order": "none"}, "notes_on_the_results": {"notes": ["Part of Ce 5d lies far down, among the s bands, which pull its lower mark down to −13.1 eV, and can pull its centre too, which comes out at −2.79 eV, so neither is given as a value.", "The highest energy at which Rb 4p holds most of the states is −8.67 eV, and the next band begins 6.50 eV above that.", "The remaining notes are on the crystal's structure and ground state.", "Its Ce comes out tetravalent, with no moment, which is doubtful in a compound without N, O, F or Cl: in our tests Ce was trivalent in all 30 such compounds that had a gap and a measured structure, though most of their formulas ask for that. So the real crystal, if it exists, may have moments on Ce, and then a narrower gap or none, whatever the method's usual error."]}, "run_times": {"this_property": ["Our DFT code, r²SCAN+rVV10 single point with density of states (18 atoms, 48 k-points, 324-point k-mesh for the density of states): 57 s on 16 vCPUs (Intel Xeon)."]}}